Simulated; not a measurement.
{"formula": "Cs3MnCl7", "space_group": "P4/mbm", "property": "relaxed structure and formation energy", "method": {"name": "r²SCAN+U+rVV10 (U = 1.7 eV on Mn)", "program": "dft", "known_error": "On oxides and halides with a U in our tests, it missed measured formation enthalpies by 0.03 eV per atom and volumes by 2% on average. Its competing phases and elements may have used any of our builds. Put on one zero, their energies agreed within 0.13 meV per atom in nine of ten, but about one magnetic run in fifty ended in another state."}, "notes": ["A learned potential took the relaxation's first steps, and DFT finished it. No distortion of lower symmetry was looked for, except any that an order of spins or orbitals brings, so the crystal may be unstable against one.", "The hull is built from a list of measured and predicted phases of these elements, in the same method. Most of those were relaxed by a learned potential and then loosely by DFT, which in a few left the potential's cell as it was.", "The energies of the metals with a U, and of O₂, F₂ and Cl₂, each have a shift that is fitted to measured formation enthalpies.", "A label such as Cs1 counts that element's sites, in the structure's order.", "The formation energy is relative to bcc Cs, Mn's fitted energy and Cl₂'s fitted energy.", "Our list of phases has no other structure of this formula, so none was compared.", "In our tests on five chlorides and bromides, the gap in r²SCAN with a U was up to 1.5 eV too narrow.", "r²SCAN+U+rVV10 can choose the wrong magnetic order, or give one to a crystal that really has none."], "caution": "Some of these results are doubtful; see the notes after them.", "structure": {"cell": {"a": 9.756, "c": 7.131}, "sites": [["Cs", "2a", 0, 0, 0], ["Cs", "4h", 0.1792, 0.6792, 0.5], ["Mn", "2d", 0, 0.5, 0], ["Cl", "2b", 0, 0, 0.5], ["Cl", "4g", 0.1655, 0.6655, 0], ["Cl", "8k", 0.3829, 0.8829, 0.2272]], "relaxed_in": "r²SCAN+U+rVV10 (U = 1.7 eV on Mn)", "before_relaxation": {"source": "a calculated one from the Alexandria database", "space_group": "P4/mbm", "cell": {"a": 10.086, "c": 7.296}, "sites": [["Cs", "2a", 0, 0, 0], ["Cs", "4h", 0.1809, 0.6809, 0.5], ["Mn", "2d", 0, 0.5, 0], ["Cl", "2b", 0, 0, 0.5], ["Cl", "4g", 0.1607, 0.6607, 0], ["Cl", "8k", 0.3868, 0.8868, 0.2226]]}}, "values": {"formation_energy_eV_per_atom": -1.78, "energy_above_hull_meV_per_atom": 30, "band_gap_eV": 0.96, "gap_is_direct": false, "least_direct_gap_eV": 0.99, "density_g_per_cm3": 3.43, "volume_Å3_per_atom": 30.85, "magnetic_order": "ferromagnetic", "kind_of_order_is_decided_in_this_method": false, "net_moment_μB_per_formula_unit": 3.0, "dimensions_of_bonding": 3, "is_polar": false, "nearest_neighbours_Å": {"Mn–Cl": 2.28, "Cs–Cl": 3.42}, "neighbours": {"Cs1": "6 Cl (2 at 3.57 and 4 at 3.64 Å) [CsCl₆ octahedron; 8 more Cl at 4.23 Å]", "Cs2": "10 Cl at 3.42 to 3.59 Å", "Mn": "6 Cl (2 at 2.28 and 4 at 2.29 Å) [MnCl₆ octahedron]", "Cl1": "6 Cs (2 at 3.57 and 4 at 3.59 Å)", "Cl2": "1 Mn at 2.28 Å and 4 Cs (2 at 3.57 and 2 at 3.64 Å)", "Cl3": "1 Mn at 2.29 Å and 3 Cs (1 at 3.42 and 2 at 3.54 Å)"}, "lowest_mixture_of_other_formulas": [{"formula": "Cs2MnCl6", "space_group": "Fm-3m", "share_of_atoms": 0.818, "formation_energy_eV_per_atom": -1.705, "structure_is_from": "the Materials Project"}, {"formula": "CsCl", "space_group": "Pm-3m", "share_of_atoms": 0.182, "formation_energy_eV_per_atom": -2.285, "structure_is_from": "the Materials Project"}], "energy_above_that_mixture_meV_per_atom": 30}, "notes_on_the_results": {"notes": ["The relaxed crystal is itself among the listed phases, one from Alexandria.", "The magnetic order is undecided, since the lowest states are too close to rank with confidence.", "The gap depends on the order: in r²SCAN+U+rVV10 and on the same k-points, another state, with opposed spins and no net moment, has a gap that is 0.08 eV wider.", "Occupations of the d shells' natural orbitals, out of 1 for each spin, with U = 1.7 eV on Mn: Mn, majority 1.00 × 3, 0.65, 0.62 and minority 0.33, 0.31, 0.10, 0.09 × 2.", "The band gap is indirect, from Γ to A. Both edges of the gap belong to the majority spin. The least direct gap within one spin lies at A."]}, "run_times": {"relaxation_and_ground_state": ["The learned potential PET-OMat, first guess at the structure, which DFT may not use (22 atoms): 9 s on 4 vCPUs (AMD EPYC).", "r²SCAN+U+rVV10 single point (22 atoms, 16 k-points, spin-polarised): 34 s on 4 vCPUs (Intel Xeon).", "r²SCAN+U+rVV10 single point, 13 runs (spin-polarised): from 6 s (22 atoms, 36 k-points, light settings) to 63 s (88 atoms, 9 k-points, light settings) on 16 vCPUs, summing to 5.4 min.", "r²SCAN+U+rVV10 relaxation, 2 runs (22 atoms, spin-polarised): 25 s (36 k-points, 2 steps) and 34 s (16 k-points, 5 steps) on 16 vCPUs (Intel Xeon).", "r²SCAN+U+rVV10 single point with band energies, 2 runs (22 atoms, 72 k-points, spin-polarised): 43 s (bands at 27 k-points) and 60 s (bands at 39 k-points) on 16 vCPUs (Intel Xeon).", "Together these used 2.2 vCPU-hours."]}}